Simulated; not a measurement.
{"formula": "SrMnRhGe2", "space_group": "I-4m2", "property": "surface energy and work function", "of": {"face": "(0 0 1)", "terminations": ["half a plane of Sr, with Ge at 1.39 Å beneath it as cut", "half a plane of Sr, with Ge at 1.38 Å beneath it as cut"]}, "method": {"name": "r²SCAN on a slab", "program": "dft", "known_error": "In our r²SCAN tests on four faces of Fe and Ni, work functions were 0.25 to 1.0 eV too low, and Fe's mean surface energy matched measurement; other magnets' are untested."}, "notes": ["The slab was started in the crystal's magnetic order, and no other was tried at the face.", "The surface stress is rough: in our test on one face of a metal, it went from 0.8 to 1.9 N/m with the mesh and the thickness.", "The moments are sizes, for each element's outermost atoms, however deep those lie. Each is within a sphere whose radius is about 0.4 of its atom's shortest bond, so a change in that bond at the face changes the value by that alone.", "The cut leaves half of one plane on each side, and a face that ends in a whole plane can have very different values.", "The cut breaks 23.0 Sr–Ge (3.26 to 3.27 Å), 11.5 Sr–Mn (3.46 to 3.48 Å), 11.5 Sr–Rh (3.47 to 3.48 Å) and 5.7 Ge–Ge (2.75 to 2.82 Å) bonds per nm², for the two new faces together.", "The slab's two sides differ, so its energy and stress are their means, and any pair of numbers is in the order of the terminations.", "The slab is bare and stoichiometric. A learned potential (PET-OMat) chose its cut and starting positions, from which r²SCAN relaxed it, with its middle held. A reconstruction may have been missed, and no other thickness was tried.", "The remaining notes are on the crystal's structure and ground state.", "r²SCAN can give a metal moments that are too large, or that the real one lacks, and can choose the wrong order."], "caution": "The crystal's structure or ground state is in some doubt; see the notes after the results.", "structure": {"cell": {"a": 4.173, "c": 11.057}, "sites": [["Sr", "2a", 0, 0, 0], ["Mn", "2c", 0, 0.5, 0.25], ["Rh", "2d", 0, 0.5, 0.75], ["Ge", "4e", 0, 0, 0.374]], "relaxed_in": "r²SCAN", "starting_structure": "a calculated one from the Alexandria database", "slab": {"atoms": 40, "thickness_A": 11.1, "surface_cell": {"a": 4.17, "b": 16.7, "gamma": 90.0}}}, "values": {"mean_surface_energy_J_per_m2": 1.1, "work_function_eV": [2.19, 2.22], "mean_tensile_surface_stress_averaged_over_directions_N_per_m": 0.8, "outer_atoms_move_out_from_slab_middle_A": [{"Sr": -0.25}, {"Sr": -0.2}], "moment_within_spheres_of_topmost_atoms_μB": [{"Mn": 3.48}, {"Mn": 3.51}], "their_moment_within_spheres_in_the_crystal_μB": [{"Mn": 3.5}, {"Mn": 3.5}]}, "ground_state": {"method": "r²SCAN", "program": "dft", "energy_above_hull_meV_per_atom": 53, "magnetic_order": "antiferromagnetic"}, "notes_on_the_results": {"notes": ["Another cut of this face gives 1.12 J/m², as the mean of its two sides.", "The remaining notes are on the crystal's structure and ground state.", "In its magnetic order, a distortion shifts atoms by up to 0.03 Å, which is averaged out in the structure that is given."]}, "run_times": {"this_property": ["The learned potential PET-OMat, first guess at the structure, which DFT may not use (20 atoms): 8 s on 4 vCPUs (Intel Xeon).", "The learned potential PET-OMat, screening and relaxations of candidate slabs, 4 runs: from 41 s (at most 100 atoms, 1 face) to 1.8 min (at most 96 atoms, 8 faces) on 16 vCPUs, summing to 4.7 min.", "r²SCAN relaxation in a fixed cell, 6 runs (spin-polarised, cell with vacuum, 5 steps): from 59 s (20 atoms, 81 k-points) to 2.7 min (40 atoms, 27 k-points) on 16 vCPUs, summing to 9.3 min.", "r²SCAN single point, 9 runs (spin-polarised): from 66 s (20 atoms, 169 k-points, cell with vacuum) to 4.7 min (40 atoms, 52 k-points, cell with vacuum) on 16 vCPUs, summing to 25 min.", "Together these used 10 vCPU-hours.", "These runs were for 6 cuts of its faces together."]}}